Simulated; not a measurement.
{"formula": "YbAg2", "space_group": "I4/mmm", "property": "surface energy and work function", "of": {"face": "(1 0 1)", "terminations": ["Yb, with Ag at 1.11 Å beneath it as cut", "Ag, with Ag at 1.20 Å beneath it as cut"]}, "method": {"name": "r²SCAN on a slab", "program": "dft", "known_error": "In our r²SCAN tests on four faces of Fe and Ni, work functions were 0.25 to 1.0 eV too low, and Fe's mean surface energy matched measurement; other magnets' are untested."}, "notes": ["The slab was started in the crystal's magnetic order, and no other was tried at the face.", "The surface stress is rough: in our test on one face of a metal, it went from 0.8 to 1.9 N/m with the mesh and the thickness.", "The cut breaks 26.8 Yb–Ag (3.07 to 3.08 Å) and 10.7 Ag–Ag (2.96 Å) bonds per nm², for the two new faces together.", "The slab's two sides differ, so its energy and stress are their means, and any pair of numbers is in the order of the terminations.", "The slab is bare and stoichiometric. A learned potential (PET-OMat) chose its cut and starting positions, from which r²SCAN relaxed it, with its middle held. A reconstruction may have been missed, and no other thickness was tried.", "The values leave out spin–orbit coupling.", "The remaining notes are on the crystal's structure and ground state.", "A real form can lie above another if it is made at high pressure or temperature. DFT can also misrank two forms, as r²SCAN puts rutile above anatase, and hcp Co above bcc.", "r²SCAN binds trivalent Yb too weakly, by about 0.6 eV for each Yb atom beyond its usual error, and divalent YbCl₂ by 0.4, in our tests against measurement. It also puts Yb's filled 4f levels too high, which narrows the gap of a compound of divalent Yb or closes it."], "caution": "Some of these results are doubtful; see the notes after them.", "structure": {"cell": {"a": 3.674, "c": 9.452}, "sites": [["Yb", "2a", 0, 0, 0], ["Ag", "4e", 0, 0, 0.3247]], "relaxed_in": "r²SCAN", "starting_structure": "a calculated one from the Materials Project", "slab": {"atoms": 18, "thickness_A": 10.3, "surface_cell": {"a": 5.39, "b": 7.35, "gamma": 70.1}}}, "values": {"mean_surface_energy_J_per_m2": 1.12, "work_function_eV": [2.83, 4.09], "mean_tensile_surface_stress_averaged_over_directions_N_per_m": 0.7, "outer_atoms_move_out_from_slab_middle_A": [{"Yb": -0.03}, {"Ag": -0.21}]}, "ground_state": {"method": "r²SCAN", "program": "dft", "energy_above_hull_meV_per_atom": 34, "magnetic_order": "antiferromagnetic", "kind_of_order_is_decided_in_this_method": false}, "notes_on_the_results": {"notes": ["Those differ slightly, which adds to the error of any difference between the runs, and can by itself fail a check.", "Another cut of this face gives 1.08 J/m², as the mean of its two sides.", "Another cut of this face gives 1.11 J/m².", "The remaining notes are on the crystal's structure and ground state.", "The crystal lies 34 meV per atom above another structure of this formula, one from the Materials Project in space group Imma.", "The magnetic order is undecided, since the lowest states are too close to rank with confidence. DFT often gives a metal weak moments that the real one lacks, so this one's may not be real.", "Spin–orbit coupling takes the ground state's density of states at the Fermi level from 1.09 to 1.88 per eV per atom. So large a change may come from a sharp peak, and is then unreliable."]}, "run_times": {"this_property": ["The learned potential PET-OMat, first guess at the structure, which DFT may not use (6 atoms): 9 s on 4 vCPUs (AMD EPYC).", "The learned potential PET-OMat, screening and relaxations of candidate slabs, 3 runs (at most 96 atoms): from 30 s (1 face) to 2.4 min (12 faces) on 16 vCPUs, summing to 3.4 min.", "r²SCAN relaxation in a fixed cell (12 atoms, 49 k-points, spin-polarised, cell with vacuum, 5 steps): 4.3 min on 16 vCPUs (AMD EPYC).", "r²SCAN single point, 3 runs (spin-polarised): from 94 s (6 atoms, 1,573 k-points) to 2.5 min (12 atoms, 121 k-points, cell with vacuum) on 16 vCPUs, summing to 5.7 min.", "r²SCAN single point (18 atoms, 121 k-points, spin-polarised, cell with vacuum): 29 min on 32 vCPUs (Intel Xeon).", "r²SCAN relaxation in a fixed cell, 4 runs (spin-polarised, cell with vacuum): from 25 s to 2.9 min (both of those: 18 atoms, 35 k-points, 4 steps) on 16 vCPUs, summing to 5.6 min.", "r²SCAN single point, with its SCF unconverged (18 atoms, 121 k-points, spin-polarised, cell with vacuum): 6.3 min on 16 vCPUs (AMD EPYC).", "r²SCAN single point, 5 runs (spin-polarised): from 31 s (6 atoms, 1,672 k-points) to 7.7 min (36 atoms, 48 k-points, cell with vacuum) on 16 vCPUs, summing to 19 min.", "Together these used 27 vCPU-hours.", "These runs were for 5 cuts of its faces together."]}}